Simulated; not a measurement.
{"formula": "Cd2B2O5", "space_group": "P-1", "property": "point defect", "of": {"defect": "Er on Cd's site", "site": ["Cd", "2i", 0.2495, 0.7764, 0.6255]}, "method": {"name": "HSE06 supercell at one k-point, with the atoms held where r²SCAN left them after a search in PBEsol, and corrected for its size, with the 4f electrons of Er held in the core, as many as Er³⁺ has", "program": "VASP 6.6.1, with our DFT code for the band gap and the permittivities, and pydefect 0.10.1 for the correction", "known_error": "This sort of defect wasn't checked systematically, but donors' levels deeper than 0.1 eV were 0.3 eV from measured ones on average, and anion vacancies' 0.5 eV; any level at which the 4f shell of Er gains or loses an electron is missing, and so is any charge that needs one."}, "notes": ["Charges from +1 to −1 were calculated, in a supercell of 90 atoms whose images lie 9.5 Å apart. There, at one mean-value k-point, away from Γ, VASP relaxed twelve defect structures with PBEsol, and then, with r²SCAN, the best at each charge that the defect held. A relaxation stops, often at its first step in the second functional, once it is predicted to gain under 4 meV more in the first or 8 meV in the second, and that gain is counted. One that runs out of steps may have up to 50 meV left. The size correction (after Kumagai and Oba) uses a static permittivity of 7.3 to 11.0 by axis. Of two sites it is on the one that is lowest at a charge of +1, by 0.29 eV in PBEsol. Its other charges were started only there, and on another site its levels may differ.", "The remaining notes are on the crystal's structure and ground state.", "The gap in r²SCAN is typically 20 to 30% too narrow, by our tests."], "caution": "Some of these results are doubtful; see the notes after them.", "values": {"stable_charges": null, "transition_levels": null}, "structure": {"cell": {"a": 3.45, "b": 6.372, "c": 9.965, "alpha": 105.72, "beta": 90.78, "gamma": 91.82}, "sites": [["Cd", "2i", 0.2257, 0.3473, 0.0924], ["Cd", "2i", 0.2495, 0.7764, 0.6255], ["B", "2i", 0.3227, 0.8745, 0.1813], ["B", "2i", 0.3284, 0.3274, 0.656], ["O", "2i", 0.2007, 0.0802, 0.1981], ["O", "2i", 0.2569, 0.2922, 0.5177], ["O", "2i", 0.2713, 0.705, 0.0645], ["O", "2i", 0.2737, 0.524, 0.7495], ["O", "2i", 0.4767, 0.1527, 0.6999]], "relaxed_in": "r²SCAN", "starting_structure": "a measured one from the Crystallography Open Database"}, "ground_state": {"method": "r²SCAN", "program": "our DFT code", "energy_above_hull_meV_per_atom": 0, "magnetic_order": "none"}, "notes_on_the_results": {"notes": ["VASP then ran HSE06 on three of the defect's structures and on the perfect cell, with the atoms held. Those are the states that were stable in r²SCAN or might become so, and the hybrid hasn't tested any other charge. The valence-band top is the perfect cell's highest level, moved by r²SCAN's step from its k-point to the true top, and the gap of 4.4 eV is HSE06's by our DFT code.", "Its levels in HSE06 aren't settled, since not every run finished soundly.", "Counting from the valence-band top, the study from r²SCAN's energies, in the same gap, has (+1/0) shallow, about 0.076 eV from the conduction-band bottom by a hydrogen-like model.", "These further numbers aren't settled. HSE06 has only a state at a charge of −1, and so no level."]}, "run_times": {"this_property": ["Our DFT code, r²SCAN single point (18 atoms, 48 k-points): 14 s on 4 vCPUs (Intel Xeon 6975P-C).", "Our DFT code, HSE06 single point with band energies (18 atoms, 30 k-points, bands at 1 k-point): 91 s on 16 vCPUs (Intel Xeon).", "Our DFT code, r²SCAN single point with band energies (18 atoms, 96 k-points, bands at 4 k-points): 32 s on 4 vCPUs (Intel Xeon 6975P-C).", "Our DFT code, r²SCAN DFPT Γ-point phonons, permittivity and Born charges with their ground state (18 atoms, 48 k-points, further k-points of its own for the field's response): 6 s on one H100 GPU.", "pydefect, finite-size charge corrections, 16 runs: 1 to 5 s each on 4 vCPUs, summing to 34 s.", "Its runs, timed or not, include those on the perfect crystal, and the semilocal search for the defect's structures."]}}